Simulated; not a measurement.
{"material": "amorphous SiO₂/largely crystalline HfO₂ with an oxide layer of Ca, at 3.6×10¹⁴ cations/cm²", "family": "thinner and thicker dipole layers between amorphous silica and largely crystalline hafnia", "design": {"dopant": "Ca", "codopant": null, "share": 50, "cations": 4}, "added_cations_1e14_per_cm2": {"Ca": 3.63}, "method": "Learned potentials made this structure. NEP89 quenched the two films, and PET-MAD relaxed them, and then, with every mass set to 25 u, melted the middle of the stack at 5000 K, held it at 3200 K for 4.5 ps, cooled it to 1400 K in 9 ps and then to 100 K, and relaxed it. r²SCAN at 500 eV (PAW, Γ point, dipole correction) then relaxed it for up to 12 steps, towards 0.12 eV/Å. Atoms tagged 0 stayed where the potentials put them, and those tagged 2 moved as one body. The undoped stacks' and crystalline oxides' values were calculated beforehand in the DFT code, with the same PAW files. A threshold shift is the vacuum step of a blank, which is the same stack with a layer of HfO₂, less this stack's. The blank's layer has as many cations as this one. What HSE06 adds to the blank is taken from a blank with eight. No cell was tested for whether bonds still join the silica to the hafnia.", "check_against_measurements": "At this dose the method failed its check. With La, Al and Y, mean shifts from the blank were 0.165 V off, where predicting no shift gives 0.166, though the three came out in the measured order. From the stack with no layer, which wasn't the check's zero, they were 0.05 V off. The measured values were interpolated or scaled from other doses, and the other elements and quantities are unchecked at this one. No measured shift was compared for Ca.", "limits": "There is no silicon channel, gate metal or fixed charge, and the layer was put at the interface by hand. The potentials have no explicit long-range electrostatics. PET-MAD's energies favour large dipoles more than r²SCAN's do, so it probably exaggerates differences between layers. The slab's free faces can set its gap. The melt's height is fixed by an assumed volume for each oxide, which the added thickness mostly repeats.", "note": "This is one small glass. Its step scatters from glass to glass by 0.6 to 1.2 V, depending on the layer, so only the mean of many is a prediction. A state's shares are as the DFT code divides it among the atoms, and another division would give other shares.", "zero_of_the_shifts": "The blank only adds HfO₂ to HfO₂, which should shift nothing, yet its vacuum step lies 0.21 ± 0.05 V from that of the stack with no layer, for an unknown cause. So the zero of these shifts is unsure by about that much, and those from the blank were mostly more negative than the measured ones.", "threshold_shift_of_all_cells_V": {"mean": -0.455, "standard_error": 0.08, "cells": 128, "mean_from_the_stack_with_no_layer": -0.241}, "r2SCAN": {"vacuum_step_hafnia_less_silica_eV": -1.473, "slab_gap_eV": 4.137, "highest_filled_state_shares": {"Si": 0.04, "O": 0.94, "Hf": 0.0, "Ca": 0.02}, "lowest_empty_state_shares": {"Si": 0.0, "O": 0.4, "Hf": 0.59, "Ca": 0.0}, "threshold_shift_V": 0.406, "largest_force_left_eV_per_angstrom": 0.07, "dopants": {"Ca": {"effective_coordination_number": 4.59, "oxygen_bond_angstrom": 2.323, "share_of_its_oxygens_on_Si": 0.6, "share_of_its_oxygens_on_Hf": 0.65}}, "Si_O_Si_bridges": 40, "oxygens_on_one_Si": 16, "O_O_bonds": 0}, "structure_from_the_learned_potentials": {"cell_angstrom": [10.5, 10.5, 27.0], "elements": "Si Si Si O O Si O Si O O O O O Si O Si O Si O O O Si O O Si O O O O O Si Si Si O Si Si O Si O O O O Si O Si O O O O O Si Si O O O Si Si O O O Si O O Si O O O O O O O O Hf O O O Hf O O O O O O O O O O O Hf Hf O O O O Hf O Hf Hf Hf Hf Hf O O O O Hf O Hf O Hf Hf O O O O Hf O O Hf O Hf Hf Hf O O Hf Hf O Hf Hf O O O O Hf O O O O O O O O O Ca Ca Ca O O O O Ca", "tags": "10000010011110101010001000001111110011000001101000111111111011110110100012221221221222211111122111212121121212221121112221122111221221211122122111111111", "positions_angstrom": [[2.612, 5.641, 11.03], [4.351, 6.326, 8.587], [2.448, 8.462, 7.738], [2.838, 4.144, 5.898], [7.627, 9.33, 5.04], [5.653, 1.527, 7.487], [5.08, 0.843, 8.807], [7.677, 0.293, 5.734], [6.146, 0.677, 6.168], [2.87, 5.878, 14.344], [5.782, 7.83, 12.279], [3.86, 6.261, 10.138], [6.947, 4.354, 10.721], [7.079, 5.138, 5.84], [7.397, 9.627, 10.798], [1.261, 4.443, 6.148], [1.762, 4.522, 10.221], [0.442, 7.311, 6.088], [4.784, 9.625, 10.685], [1.574, 8.473, 6.354], [0.241, 3.421, 5.346], [9.214, 2.897, 5.663], [8.982, 5.432, 11.978], [8.537, 1.519, 5.004], [8.112, 7.9, 5.67], [5.745, 7.101, 8.428], [7.882, 7.853, 7.291], [10.353, 6.924, 7.539], [9.534, 4.157, 9.705], [8.151, 10.285, 17.461], [10.456, 7.657, 8.97], [8.908, 10.058, 10.334], [8.364, 5.014, 10.521], [0.218, 6.343, 9.837], [7.291, 6.694, 8.28], [4.309, 4.074, 6.576], [6.376, 10.005, 13.182], [6.056, 9.294, 11.634], [3.362, 9.729, 8.086], [4.557, 2.524, 6.889], [8.149, 4.062, 5.279], [8.451, 0.153, 7.152], [8.473, 1.536, 8.021], [9.446, 8.802, 9.414], [3.929, 10.473, 9.496], [7.405, 5.312, 7.432], [1.41, 8.431, 9.01], [3.285, 7.091, 7.652], [7.002, 2.208, 8.09], [9.685, 7.836, 5.236], [6.851, 0.455, 14.496], [8.784, 5.927, 13.518], [8.077, 6.443, 9.658], [3.421, 4.709, 12.1], [8.43, 0.643, 14.774], [4.947, 2.457, 14.779], [1.365, 2.453, 15.141], [8.922, 0.953, 9.482], [9.903, 10.132, 11.582], [4.376, 4.826, 8.011], [3.098, 4.446, 13.687], [7.192, 6.306, 13.713], [2.687, 0.518, 10.28], [0.466, 4.802, 9.279], [0.984, 4.418, 7.767], [1.821, 3.501, 13.957], [2.413, 2.409, 16.323], [9.368, 2.627, 7.261], [1.117, 0.97, 14.511], [7.318, 6.586, 5.106], [1.026, 5.926, 5.51], [5.529, 4.662, 5.651], [1.252, 9.762, 17.874], [3.876, 6.413, 20.174], [6.363, 1.166, 21.933], [3.876, 9.912, 20.176], [6.342, 3.034, 17.834], [6.406, 6.413, 19.976], [1.159, 6.409, 19.997], [5.097, 4.619, 18.391], [6.362, 4.664, 21.93], [3.564, 1.159, 21.994], [5.506, 1.158, 18.34], [8.803, 8.161, 21.996], [1.118, 4.659, 21.953], [6.363, 8.169, 21.926], [9.133, 2.906, 20.182], [8.191, 2.606, 17.162], [6.127, 7.968, 14.371], [6.263, 9.861, 17.786], [1.534, 7.609, 15.861], [7.437, 7.924, 17.853], [2.78, 5.795, 17.26], [6.405, 9.92, 19.972], [2.415, 6.41, 21.577], [10.342, 8.272, 18.366], [3.477, 7.667, 16.599], [9.262, 4.452, 16.566], [10.25, 1.158, 20.476], [8.986, 8.33, 16.698], [7.656, 9.911, 21.561], [2.34, 8.096, 18.289], [1.16, 9.911, 19.996], [6.388, 1.975, 14.22], [0.14, 4.663, 18.193], [2.415, 2.908, 21.576], [9.953, 7.113, 13.675], [10.248, 4.657, 20.479], [5.416, 6.852, 16.006], [7.656, 6.41, 21.563], [2.415, 9.91, 21.577], [9.132, 9.908, 20.18], [10.418, 9.774, 16.227], [10.404, 2.833, 15.822], [6.408, 2.909, 19.974], [9.428, 1.109, 16.604], [5.144, 2.824, 16.322], [0.113, 0.984, 18.262], [7.656, 2.907, 21.562], [3.563, 8.16, 21.993], [4.994, 4.662, 20.457], [1.44, 7.212, 13.856], [6.162, 6.372, 17.823], [1.16, 2.904, 19.994], [3.878, 2.911, 20.178], [1.002, 6.531, 17.809], [2.837, 10.271, 14.723], [4.032, 8.554, 14.688], [4.993, 8.164, 20.455], [4.996, 1.162, 20.456], [2.888, 9.928, 16.663], [1.119, 8.161, 21.954], [8.802, 4.657, 21.994], [9.747, 6.46, 16.616], [10.249, 8.16, 20.479], [4.974, 8.209, 18.205], [7.96, 8.472, 14.998], [1.641, 9.146, 13.429], [1.12, 1.162, 21.954], [8.806, 1.156, 21.995], [7.443, 4.932, 17.349], [9.133, 6.41, 20.184], [3.562, 4.662, 21.992], [6.048, 10.176, 15.72], [2.616, 3.622, 18.048], [9.895, 9.81, 13.761], [5.711, 5.42, 12.074], [9.1, 4.797, 14.619], [4.563, 3.86, 14.056], [1.928, 6.848, 11.853], [3.96, 1.284, 14.274], [1.541, 9.454, 11.152]]}, "structure_after_r2SCAN": {"cell_angstrom": [10.5, 10.5, 27.0], "elements": "Si Si Si O O Si O Si O O O O O Si O Si O Si O O O Si O O Si O O O O O Si Si Si O Si Si O Si O O O O Si O Si O O O O O Si Si O O O Si Si O O O Si O O Si O O O O O O O O Hf O O O Hf O O O O O O O O O O O Hf Hf O O O O Hf O Hf Hf Hf Hf Hf O O O O Hf O Hf O Hf Hf O O O O Hf O O Hf O Hf Hf Hf O O Hf Hf O Hf Hf O O O O Hf O O O O O O O O O Ca Ca Ca O O O O Ca", "tags": "10000010011110101010001000001111110011000001101000111111111011110110100012221221221222211111122111212121121212221121112221122111221221211122122111111111", "positions_angstrom": [[2.629, 5.604, 11.002], [4.351, 6.326, 8.587], [2.448, 8.462, 7.738], [2.838, 4.144, 5.898], [7.627, 9.33, 5.04], [5.653, 1.527, 7.487], [5.096, 0.832, 8.805], [7.677, 0.293, 5.734], [6.146, 0.677, 6.168], [2.885, 5.818, 14.298], [5.807, 7.781, 12.219], [3.859, 6.261, 10.127], [6.958, 4.315, 10.672], [7.079, 5.138, 5.84], [7.382, 9.583, 10.699], [1.261, 4.443, 6.148], [1.766, 4.49, 10.205], [0.442, 7.311, 6.088], [4.773, 9.588, 10.662], [1.574, 8.473, 6.354], [0.241, 3.421, 5.346], [9.214, 2.897, 5.663], [9.009, 5.381, 11.935], [8.537, 1.519, 5.004], [8.112, 7.9, 5.67], [5.745, 7.101, 8.428], [7.882, 7.853, 7.291], [10.353, 6.924, 7.539], [9.537, 4.133, 9.67], [8.22, 10.25, 17.391], [10.467, 7.638, 8.971], [8.901, 10.038, 10.303], [8.368, 4.982, 10.484], [0.223, 6.323, 9.832], [7.291, 6.694, 8.28], [4.309, 4.074, 6.576], [6.456, 9.942, 13.111], [6.072, 9.246, 11.574], [3.362, 9.729, 8.086], [4.557, 2.524, 6.889], [8.149, 4.062, 5.279], [8.451, 0.153, 7.152], [8.473, 1.536, 8.021], [9.462, 8.792, 9.39], [3.937, 10.472, 9.487], [7.405, 5.312, 7.432], [1.423, 8.41, 9.016], [3.285, 7.091, 7.652], [7.002, 2.208, 8.09], [9.685, 7.836, 5.236], [6.917, 0.426, 14.398], [8.833, 5.87, 13.471], [8.081, 6.433, 9.654], [3.461, 4.668, 12.044], [8.486, 0.638, 14.712], [5.022, 2.405, 14.65], [1.437, 2.423, 15.065], [8.929, 0.948, 9.477], [9.88, 10.095, 11.564], [4.376, 4.826, 8.011], [3.132, 4.398, 13.624], [7.25, 6.272, 13.668], [2.708, 0.55, 10.265], [0.468, 4.783, 9.274], [0.984, 4.418, 7.767], [1.854, 3.444, 13.847], [2.535, 2.435, 16.204], [9.368, 2.627, 7.261], [1.18, 0.929, 14.472], [7.318, 6.586, 5.106], [1.026, 5.926, 5.51], [5.529, 4.662, 5.651], [1.318, 9.719, 17.792], [3.967, 6.375, 20.091], [6.454, 1.129, 21.85], [3.967, 9.875, 20.092], [6.416, 2.999, 17.746], [6.496, 6.376, 19.893], [1.249, 6.371, 19.914], [5.17, 4.574, 18.3], [6.453, 4.626, 21.847], [3.654, 1.121, 21.911], [5.577, 1.122, 18.264], [8.894, 8.123, 21.913], [1.208, 4.622, 21.87], [6.454, 8.132, 21.843], [9.223, 2.868, 20.099], [8.284, 2.576, 17.13], [6.195, 7.939, 14.304], [6.338, 9.832, 17.708], [1.6, 7.591, 15.813], [7.502, 7.886, 17.778], [2.868, 5.773, 17.188], [6.496, 9.882, 19.889], [2.505, 6.372, 21.494], [10.415, 8.234, 18.282], [3.56, 7.645, 16.538], [9.339, 4.414, 16.507], [10.341, 1.12, 20.393], [9.051, 8.287, 16.63], [7.746, 9.873, 21.478], [2.419, 8.066, 18.225], [1.25, 9.873, 19.913], [6.437, 1.924, 14.025], [0.235, 4.627, 18.119], [2.505, 2.871, 21.493], [10.003, 7.051, 13.638], [10.338, 4.62, 20.396], [5.489, 6.825, 15.934], [7.746, 6.373, 21.48], [2.505, 9.872, 21.494], [9.223, 9.871, 20.097], [10.471, 9.736, 16.15], [10.496, 2.802, 15.774], [6.498, 2.871, 19.891], [9.497, 1.078, 16.54], [5.306, 2.727, 16.187], [0.202, 0.951, 18.181], [7.746, 2.869, 21.48], [3.654, 8.122, 21.91], [5.085, 4.625, 20.374], [1.487, 7.179, 13.809], [6.236, 6.327, 17.74], [1.251, 2.866, 19.911], [3.969, 2.874, 20.095], [1.088, 6.5, 17.726], [2.906, 10.233, 14.652], [4.092, 8.518, 14.62], [5.084, 8.126, 20.372], [5.086, 1.125, 20.373], [2.946, 9.914, 16.588], [1.21, 8.124, 21.871], [8.892, 4.619, 21.911], [9.82, 6.418, 16.541], [10.339, 8.123, 20.396], [5.045, 8.178, 18.125], [8.028, 8.456, 14.928], [1.693, 9.112, 13.375], [1.21, 1.124, 21.87], [8.896, 1.119, 21.912], [7.508, 4.897, 17.257], [9.224, 6.372, 20.101], [3.652, 4.624, 21.908], [6.116, 10.167, 15.636], [2.672, 3.597, 17.977], [9.935, 9.763, 13.734], [5.746, 5.347, 12.064], [9.135, 4.727, 14.564], [4.607, 3.828, 13.988], [1.933, 6.794, 11.829], [4.017, 1.241, 14.154], [1.538, 9.495, 11.122]]}, "run_times": ["melt and quench of 2 cells with the learned potential PET-MAD, 64 runs (152 atoms): 1,801 to 5,402 s each on 4 vCPUs (AMD EPYC, Intel Xeon).", "r²SCAN relaxation, 128 runs (152 atoms): 85 to 883 s each on 16 vCPUs (AMD EPYC, Intel Xeon).", "HSE06 single point, 4 runs (152 atoms): 352 to 643 s each on 16 vCPUs (AMD EPYC, Intel Xeon)."]}